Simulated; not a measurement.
{"formula": "Ba2YSbO6", "space_group": "Fm-3m", "property": "point defect", "of": {"defect": "W on Sb's site"}, "method": {"name": "r²SCAN supercell at one k-point, searched from several starting structures in PBEsol, relaxed in VASP, given its energies by single points in our DFT code, corrected for its size, and set against HSE06's band edges", "program": "VASP 6.6.1 for the supercells' structures, with our DFT code for their energies, our DFT code for the band edges and the permittivity, and pydefect 0.10.1 for the correction", "known_error": "Twenty donors' levels were 0.15 eV from measured ones on average, but the seven deeper than 0.1 eV were 0.4 off and the worst 1.4; formation energies were 0.5 eV off for Schottky and Frenkel pairs, nearly all in halides, and a like calculation of neutral oxygen vacancies was 0.8 eV off. All those tests but the oxygen vacancies' had VASP's energies for the supercells, and not our DFT code's. The cells weren't relaxed again in our DFT code, which would usually change the energies only slightly. A capture's relaxation and emission peak are more sensitive to that."}, "notes": ["Where W has a partly filled d or f shell, its levels are less sure, since r²SCAN misplaces such a shell.", "Each charge's spin was chosen in PBEsol, at a k-point that splits degenerate levels, so a higher one may be the true one. Only the nearest neighbours are listed, so longer bonds may be left out. HSE06 often makes so wide a gap too narrow, by a few tenths of an eV or, in the widest, by over 2 eV, so levels may lie further from one edge or both than is given, and one just inside the true gap may be missed. The edges' error also passes into the formation energies of charged states, and of those with a shallow or localised carrier.", "The remaining notes are on the crystal's structure and ground state.", "The gap in r²SCAN is typically 20 to 30% too narrow, by our tests."], "caution": "Some of these results are doubtful; see the notes after them.", "structure": {"cell": {"a": 8.434}, "sites": [["Ba", "8c", 0.25, 0.25, 0.25], ["Y", "4a", 0, 0, 0], ["Sb", "4b", 0.5, 0.5, 0.5], ["O", "24e", 0.2639, 0, 0]], "relaxed_in": "r²SCAN", "starting_structure": "a calculated one from the Materials Project"}, "values": {"host_band_gap_eV": 5.72, "stable_charges": [1, 0, -1], "further_charges_may_be_stable": true, "transition_levels": [{"charges": "+1/0", "above_valence_band_eV": 4.09, "below_conduction_band_eV": 1.63}, {"charges": "0/-1", "above_valence_band_eV": 4.61, "below_conduction_band_eV": 1.11}], "formation_energy_with_fermi_level_at_valence_band_top_eV": {"+1": -3.32, "0": 0.78, "-1": 5.39}, "formation_energy_with_fermi_level_in_mid_gap_eV": -0.46, "growth_for_these_energies": {"favours_the_defect": "most", "chemical_potentials_from_elements_at_0_K_eV": {"W": -2.42, "Sb": -0.08}, "in_equilibrium_with": ["solid BaSb₃ from the Materials Project", "solid Y₂O₃ from the Materials Project", "solid Ba₆Y₂W₃O₁₈ (structure by analogy)", "solid Ba₃Y₂WO₉ (structure by analogy)"]}, "unpaired_electrons": {"+1": 0, "0": 1, "-1": 2}, "capture_of_a_carrier": {"charge_before": 0, "captures": "hole", "zero_phonon_line_eV": 4.1, "relaxation_energy_eV": 0.97, "mean_phonon_energy_meV": 86, "huang_rhys_factor": 11.3, "classical_barrier_to_nonradiative_capture_eV": 2.51, "emission_peak_if_radiative_eV": 3.12, "emission_width_at_300_K_eV": 0.71}}, "ground_state": {"method": "r²SCAN", "program": "our DFT code", "energy_above_hull_meV_per_atom": 0, "magnetic_order": "none"}, "notes_on_the_results": {"notes": ["Charges from +1 to −3 were calculated, in a supercell of 60 atoms whose images lie 10.3 Å apart. There, at one mean-value k-point, away from Γ, VASP relaxed 17 defect structures with PBEsol, and then, with r²SCAN, the best at each charge that the defect held. A relaxation stops, often at its first step in the second functional, once it is predicted to gain under 4 meV more in the first or 8 meV in the second, and that gain is counted. One that runs out of steps may have up to 50 meV left. The size correction (after Kumagai and Oba) uses a static permittivity of 22.", "Aligned by the mean electrostatic potential, HSE06's valence-band top lies 0.79 eV below r²SCAN's, and its conduction-band bottom 0.27 eV above r²SCAN's, whose gap is 4.67 eV with the supercell's settings. These values leave out spin–orbit coupling, which hardly changes the ground state's gap. Unless it is said below, a deep level stays put while those edges move, so its depth changes by that edge's shift.", "The formation energies and levels are from single points in our DFT code with r²SCAN, at the same k-point, on the structures that VASP relaxed: the perfect cell's and the defect's at charges of +1, 0, −1, −2 and −3. The elements' energies are our DFT code's too, as the chemical potentials are. The structures, the spins, the orbitals that decide which states count and the relaxation that follows a capture are VASP's. So are r²SCAN's own gap and band edges above, and the energy by which the perfect crystal traps a carrier, which therefore compares only roughly with the energies here.", "At a charge of +1, it has 6 O at 1.94 Å, where Sb had 6 O at 1.99 Å. At a charge of 0, with one unpaired electron and 80% of the atoms' spin on one W, it has 6 O at 1.94 to 2.02 Å, where Sb had 6 O at 1.99 Å. At a charge of −1, with two unpaired electrons and 85% of the atoms' spin on one W, it has 6 O at 2.04 Å, where Sb had 6 O at 1.99 Å. At a charge of −3, with two unpaired electrons and 86% of the atoms' spin on one W, it has 6 O at 2.01 to 2.09 Å, where Sb had 6 O at 1.99 Å.", "At a charge of 0 the defect can capture a hole from the valence-band top, which frees 4.10 eV. The atoms then move, by 1.8 amu^½ Å in mass-weighted distance, and give 0.97 eV to phonons, so the emission peaks at 3.12 eV. Of that relaxation, 0.41 eV is the correction for the cell's size, mostly for the ions' polarisation beyond it. The motion and its forces are only those within the cell. By the forces that set off that motion, the phonons' mean energy is 86 meV, and so the Huang–Rhys factor is 11. That makes the band 0.68 eV wide at half its height in the cold, and 0.71 eV at 300 K. The two states' parabolas cross 2.5 eV up, which is the classical barrier to capture without light. Any error in HSE06's gap passes into these energies. Stiff modes rule the phonons' mean energy, so the Huang–Rhys factor is a lower bound. The hole is taken from its band's edge, though by this method it first traps itself in this crystal, by 0.37 eV, which would lower the zero-phonon line by as much. In our tests in GaN, this method's emission peaks were 0.15 to 0.9 eV too low.", "At a charge of −3, but for the move of the conduction-band bottom to HSE06's, electrons are bound hardly more deeply than in the perfect crystal, if at all, and may lie on the host. So that charge isn't counted. Whether a charge more negative than −1 is stable isn't known, since that turns on an energy that this method can't give.", "O₂ is taken as no richer than at 1000 K and 1 bar, and all else is at 0 K. With the Fermi level less than 3.32 eV above the valence-band top, or near enough to the conduction-band bottom, its energy may be below zero, and if so it would form until it had pushed the Fermi level back.", "At one or more charges, the potentials at the distant atoms, on which the correction for the supercell's size is aligned, disagree among themselves. So that correction is unusually uncertain there, and the values that it's likeliest to spoil aren't given."]}, "run_times": {"this_property": ["Our DFT code, HSE06 single point with band energies (10 atoms, 4×4×4 k-mesh, bands at 1 k-point): 16 s on 16 vCPUs (AMD EPYC).", "Our DFT code, r²SCAN single point with band energies (10 atoms, 5×5×5 k-mesh, bands at 4 k-points): 8 s on 4 vCPUs (Intel Xeon).", "Our DFT code, r²SCAN DFPT Γ-point phonons, permittivity and Born charges with their ground state (10 atoms, 4×4×4 k-mesh, further k-points of its own for the field's response): 40 s on 4 vCPUs (AMD EPYC).", "pydefect, finite-size charge corrections, 21 runs: 2 to 3 s each on 4 vCPUs (AMD EPYC), summing to 45 s.", "Our DFT code, r²SCAN single point, 6 runs (60 atoms, 1 k-point): from 6 s to 2.3 min (spin-polarised, charged cell) on 4 vCPUs (Intel Xeon), summing to 8.5 min.", "Its runs, timed or not, include those on the perfect crystal, and any on an element, but not those behind its hull of competing phases."]}}